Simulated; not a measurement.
{"formula": "MgZr", "space_group": "P4/nmm", "property": "plasma frequency and Fermi velocity", "method": {"name": "r²SCAN", "program": "The DFT code and BoltzTraP2 26.3.1", "known_error": "In our tests on 28 metals, its plasma frequencies missed the measured ones by 13% in the median and were mostly too high, most of all in the magnets Fe and FeSn, at 1.7 and 2.6 times the measured."}, "notes": ["BoltzTraP2 interpolated the bands from 216 irreducible k-points. The sums over the Fermi surface are at 300 K, without spin–orbit coupling. The plasma frequency is Drude's, unscreened. All electrons are taken to have one mean free path λ, which isn't calculated. Correlations that make electrons heavier are left out."], "values": {"plasma_frequency_eV": 4.24, "rms_fermi_velocity_1e5_m_per_s": 5.22, "resistivity_times_mean_free_path_1e-16_ohm_m2": 15.8, "lowest_plasma_frequency_eV": 3.41, "highest_plasma_frequency_eV": 4.6, "resistivity_times_mean_free_path_along_best_axis_1e-16_ohm_m2": 13.3, "resistivity_times_mean_free_path_along_worst_axis_1e-16_ohm_m2": 25.3}, "structure": {"origin_choice": 2, "cell": {"a": 3.083, "c": 9.676}, "sites": [["Mg", "2c", 0.25, 0.25, 0.1236], ["Zr", "2c", 0.25, 0.25, 0.6166]], "relaxed_in": "r²SCAN", "starting_structure": "a calculated one from the Open Quantum Materials Database"}, "ground_state": {"method": "r²SCAN", "program": "dft", "energy_above_hull_meV_per_atom": 0, "magnetic_order": "none"}, "notes_on_the_results": {"notes": ["The plasma frequency is 4.60 eV in the ab plane and 3.41 along c, with a root mean square of 4.24. On their own k-mesh, these sums have 0.58 states per eV and atom at the Fermi level.", "The resistivity times λ is 13.3 × 10⁻¹⁶ Ω m² in the ab plane and 25.3 along c, with a harmonic mean of 15.8."]}, "run_times": {"this_property": ["r²SCAN single point with band energies, 3 runs (4 atoms, 486 k-points): from 11 s (bands at 320 k-points) to 16 s (bands at 216 k-points) on 4 vCPUs (AMD EPYC), summing to 40 s.", "BoltzTraP2, band interpolation and Boltzmann transport, 2 runs (4 atoms, 4 bands): 6 s (90 irreducible k-points) and 6 s (216 irreducible k-points) on 4 vCPUs (AMD EPYC).", "Together these used 3.5 vCPU-minutes."]}}